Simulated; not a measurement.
{"material": "amorphous Be₂Nd₂O₅ on GaN", "family": "amorphous insulators on GaN and silicon carbide", "design": {"channel": "GaN", "host": "Be", "guest": "Nd", "share": 0.5, "nitrogen": 0}, "what": "one periodic stack of amorphous Be₂Nd₂O₅ and GaN(0001), with two interfaces", "formula": "Be26Ga120Nd26H18N120O74", "method": "Quenched from the melt with the learned potential PET-MAD, and partly relaxed in r²SCAN (our DFT code) with the channel's inner planes held. The barriers use this stack's line-up, HSE06 edges for the channel, and dielectric-dependent PBE0 edges for the vibrating glass. The channel is two mirrored halves, whose backs are capped with hydrogen and face each other across a gap.", "check_against_measurements": {"summary": "Barriers for holes were compared with 18 photoemission values from three groups, mostly of simple oxides on GaN. A change of insulator within one group's values was 0.63 eV off, against 1.03 eV for predicting no change, but among the metal oxides alone it was hardly better than predicting no change. Barriers for electrons failed the same check (1.6 eV off, no better than no change), and oxynitrides, the interface's own dipole and the other properties are unchecked.", "properties": {"barrier for holes": {"bar": "missed, with an error in a change of 0.63 eV, where 0.5 was allowed and predicting no change gives 1.03", "least_change_taken_as_resolved": "0.65 eV"}}, "failed": {"barrier for electrons": "an error in a change of 1.63 eV, against a bar of 0.50 and 1.60 for predicting no change"}}, "known_limit": "Against 12 measured cases on GaN and SiC, ten of this method's conduction edges were within about 0.8 eV, as often high as low. MgO's was about 3 eV too low, and that of an oxide of Al and Ti 1.5 eV too high. So a change in the barrier for electrons between insulators was no better than predicting none. Where our DFT code holds a lanthanide's 4f shell in the core, it uses pslibrary's PAW files with an added f projector. That projector was set by agreement with VASP, so a repeat in VASP isn't wholly independent.", "caveats": ["The learned potential treated Nd as La. DFT has Nd with its 4f shell in the core, so the edges leave out any 4f levels.", "By our own rule, a cell is partly crystallised if its cations' strongest Bragg peak is over half a perfect crystal's. Glassy ones have 0.15 to 0.4 of it, and some lie between.", "The hybrid's gaps of these glasses can miss those of real films by about 2 eV either way. Silica's is 9.9 eV against a measured 8.9 (Afanas'ev and Stesmans, 2000), and MgO's barriers on GaN are 2.3 eV for holes and 0.1 for electrons, against a measured 1.2 and 2.8 (Supardan and colleagues, 2019)."], "quench_ps": 13.8, "partly_crystallised": false, "strongest_bragg_peak_of_the_cations": 0.134, "barriers_ev": {"electrons": 1.777, "holes": 0.931}, "r2scan_gap_at_one_k_point_ev": 2.409, "largest_force_left_ev_angstrom": 0.451, "structure_from_learned_potential": {"lattice_angstrom": [[9.567, 5.524, 0.0], [-9.567, 5.524, 0.0], [0.0, 0.0, 46.511]], "sites_fractional": [["Ga", 0.005, 0.497, 0.6032], ["Ga", 0.1658, 0.8264, 0.6017], ["Ga", 0.9998, 0.9919, 0.6007], ["Ga", 0.1648, 0.3217, 0.6056], ["Ga", 0.3423, 0.6599, 0.6074], ["Ga", 0.3291, 0.152, 0.6052], ["Ga", 0.5035, 0.4973, 0.6021], ["Ga", 0.6728, 0.8311, 0.5996], ["Ga", 0.4947, 0.9912, 0.6021], ["Ga", 0.6726, 0.3237, 0.6041], ["Ga", 0.833, 0.6614, 0.6029], ["Ga", 0.8303, 0.1577, 0.6021], ["N", 0.1767, 0.663, 0.5904], ["N", 0.3299, 0.9931, 0.5882], ["N", 0.1689, 0.1602, 0.5899], ["N", 0.3319, 0.4915, 0.591], ["N", 0.5007, 0.8254, 0.5899], ["N", 0.5005, 0.3244, 0.5923], ["N", 0.6684, 0.6611, 0.5878], ["N", 0.8376, 0.9982, 0.5873], ["N", 0.6636, 0.157, 0.5887], ["N", 0.835, 0.4948, 0.5902], ["N", 0.9992, 0.8248, 0.5883], ["N", 0.9999, 0.3269, 0.5905], ["Ga", 0.169, 0.6664, 0.548], ["Ga", 0.3327, 0.9997, 0.5469], ["Ga", 0.1677, 0.1666, 0.5477], ["Ga", 0.3325, 0.4994, 0.5483], ["Ga", 0.4989, 0.8315, 0.5476], ["Ga", 0.4999, 0.3314, 0.5484], ["Ga", 0.6672, 0.6658, 0.5465], ["Ga", 0.8341, 0.0004, 0.5462], ["Ga", 0.6662, 0.1655, 0.5471], ["Ga", 0.8336, 0.4994, 0.5478], ["Ga", 0.9998, 0.832, 0.5468], ["Ga", 0.0004, 0.3325, 0.548], ["N", 0.0, 0.5, 0.5337], ["N", 0.1667, 0.8333, 0.5337], ["N", 0.0, 0.0, 0.5337], ["N", 0.1667, 0.3333, 0.5337], ["N", 0.3333, 0.6667, 0.5337], ["N", 0.3333, 0.1667, 0.5337], ["N", 0.5, 0.5, 0.5337], ["N", 0.6667, 0.8333, 0.5337], ["N", 0.5, 0.0, 0.5337], ["N", 0.6667, 0.3333, 0.5337], ["N", 0.8333, 0.6667, 0.5337], ["N", 0.8333, 0.1667, 0.5337], ["Ga", 0.0, 0.5, 0.4916], ["Ga", 0.1667, 0.8333, 0.4916], ["Ga", 0.0, 0.0, 0.4916], ["Ga", 0.1667, 0.3333, 0.4916], ["Ga", 0.3333, 0.6667, 0.4916], ["Ga", 0.3333, 0.1667, 0.4916], ["Ga", 0.5, 0.5, 0.4916], ["Ga", 0.6667, 0.8333, 0.4916], ["Ga", 0.5, 0.0, 0.4916], ["Ga", 0.6667, 0.3333, 0.4916], ["Ga", 0.8333, 0.6667, 0.4916], ["Ga", 0.8333, 0.1667, 0.4916], ["N", 0.1667, 0.6667, 0.4778], ["N", 0.3333, 1.0, 0.4778], ["N", 0.1667, 0.1667, 0.4778], ["N", 0.3333, 0.5, 0.4778], ["N", 0.5, 0.8333, 0.4778], ["N", 0.5, 0.3333, 0.4778], ["N", 0.6667, 0.6667, 0.4778], ["N", 0.8333, 1.0, 0.4778], ["N", 0.6667, 0.1667, 0.4778], ["N", 0.8333, 0.5, 0.4778], ["N", 0.0, 0.8333, 0.4778], ["N", 1.0, 0.3333, 0.4778], ["Ga", 0.1667, 0.6667, 0.4357], ["Ga", 0.3333, 1.0, 0.4357], ["Ga", 0.1667, 0.1667, 0.4357], ["Ga", 0.3333, 0.5, 0.4357], ["Ga", 0.5, 0.8333, 0.4357], ["Ga", 0.5, 0.3333, 0.4357], ["Ga", 0.6667, 0.6667, 0.4357], ["Ga", 0.8333, 1.0, 0.4357], ["Ga", 0.6667, 0.1667, 0.4357], ["Ga", 0.8333, 0.5, 0.4357], ["Ga", 0.0, 0.8333, 0.4357], ["Ga", 1.0, 0.3333, 0.4357], ["N", 0.0, 0.5, 0.422], ["N", 0.1667, 0.8333, 0.422], ["N", 0.0, 0.0, 0.422], ["N", 0.1667, 0.3333, 0.422], ["N", 0.3333, 0.6667, 0.422], ["N", 0.3333, 0.1667, 0.422], ["N", 0.5, 0.5, 0.422], ["N", 0.6667, 0.8333, 0.422], ["N", 0.5, 0.0, 0.422], ["N", 0.6667, 0.3333, 0.422], ["N", 0.8333, 0.6667, 0.422], ["N", 0.8333, 0.1667, 0.422], ["Ga", 0.0, 0.5, 0.3799], ["Ga", 0.1667, 0.8333, 0.3799], ["Ga", 0.0, 0.0, 0.3799], ["Ga", 0.1667, 0.3333, 0.3799], ["Ga", 0.3333, 0.6667, 0.3799], ["Ga", 0.3333, 0.1667, 0.3799], ["Ga", 0.5, 0.5, 0.3799], ["Ga", 0.6667, 0.8333, 0.3799], ["Ga", 0.5, 0.0, 0.3799], ["Ga", 0.6667, 0.3333, 0.3799], ["Ga", 0.8333, 0.6667, 0.3799], ["Ga", 0.8333, 0.1667, 0.3799], ["N", 0.1667, 0.6667, 0.3661], ["N", 0.3333, 1.0, 0.3661], ["N", 0.1667, 0.1667, 0.3661], ["N", 0.3333, 0.5, 0.3661], ["N", 0.5, 0.8333, 0.3661], ["N", 0.5, 0.3333, 0.3661], ["N", 0.6667, 0.6667, 0.3661], ["N", 0.8333, 1.0, 0.3661], ["N", 0.6667, 0.1667, 0.3661], ["N", 0.8333, 0.5, 0.3661], ["N", 0.0, 0.8333, 0.3661], ["N", 1.0, 0.3333, 0.3661], ["H", 0.3333, 1.0, 0.3442], ["H", 0.1667, 0.1667, 0.3442], ["H", 0.3333, 0.5, 0.3442], ["H", 0.5, 0.8333, 0.3442], ["H", 0.6667, 0.6667, 0.3442], ["H", 0.6667, 0.1667, 0.3442], ["H", 0.8333, 0.5, 0.3442], ["H", 0.0, 0.8333, 0.3442], ["H", 1.0, 0.3333, 0.3442], ["Ga", 0.0042, 0.5051, 0.9987], ["Ga", 0.1704, 0.8366, 0.9997], ["Ga", 0.9991, 0.993, 0.9999], ["Ga", 0.1705, 0.3305, 0.9998], ["Ga", 0.3349, 0.6648, 0.9983], ["Ga", 0.338, 0.1717, 0.0018], ["Ga", 0.5072, 0.5005, 0.9968], ["Ga", 0.6671, 0.8414, 0.0005], ["Ga", 0.4977, 0.9946, 0.9989], ["Ga", 0.6672, 0.3323, 0.0002], ["Ga", 0.8403, 0.6656, 0.0003], ["Ga", 0.838, 0.1688, 0.0091], ["N", 0.1702, 0.6685, 0.0132], ["N", 0.3379, 0.0039, 0.0137], ["N", 0.1647, 0.1621, 0.0137], ["N", 0.3381, 0.4987, 0.012], ["N", 0.4979, 0.8312, 0.0143], ["N", 0.5046, 0.3374, 0.0146], ["N", 0.6713, 0.6714, 0.0116], ["N", 0.8378, 0.0015, 0.015], ["N", 0.6663, 0.1627, 0.0132], ["N", 0.8348, 0.4966, 0.0138], ["N", 0.0025, 0.8314, 0.0151], ["N", 0.006, 0.3374, 0.0136], ["Ga", 0.1677, 0.6675, 0.0553], ["Ga", 0.3335, 0.0, 0.0557], ["Ga", 0.1661, 0.1657, 0.0558], ["Ga", 0.3353, 0.5008, 0.0548], ["Ga", 0.4991, 0.8327, 0.0558], ["Ga", 0.5006, 0.3348, 0.056], ["Ga", 0.667, 0.6665, 0.0548], ["Ga", 0.834, 0.9977, 0.0572], ["Ga", 0.6638, 0.1659, 0.0565], ["Ga", 0.8338, 0.4999, 0.0557], ["Ga", 0.0006, 0.8328, 0.0562], ["Ga", 0.0035, 0.3368, 0.0567], ["N", 0.0, 0.5, 0.0696], ["N", 0.1667, 0.8333, 0.0696], ["N", 0.0, 0.0, 0.0696], ["N", 0.1667, 0.3333, 0.0696], ["N", 0.3333, 0.6667, 0.0696], ["N", 0.3333, 0.1667, 0.0696], ["N", 0.5, 0.5, 0.0696], ["N", 0.6667, 0.8333, 0.0696], ["N", 0.5, 0.0, 0.0696], ["N", 0.6667, 0.3333, 0.0696], ["N", 0.8333, 0.6667, 0.0696], ["N", 0.8333, 0.1667, 0.0696], ["Ga", 0.0, 0.5, 0.1117], ["Ga", 0.1667, 0.8333, 0.1117], ["Ga", 0.0, 0.0, 0.1117], ["Ga", 0.1667, 0.3333, 0.1117], ["Ga", 0.3333, 0.6667, 0.1117], ["Ga", 0.3333, 0.1667, 0.1117], ["Ga", 0.5, 0.5, 0.1117], ["Ga", 0.6667, 0.8333, 0.1117], ["Ga", 0.5, 0.0, 0.1117], ["Ga", 0.6667, 0.3333, 0.1117], ["Ga", 0.8333, 0.6667, 0.1117], ["Ga", 0.8333, 0.1667, 0.1117], ["N", 0.1667, 0.6667, 0.1254], ["N", 0.3333, 1.0, 0.1254], ["N", 0.1667, 0.1667, 0.1254], ["N", 0.3333, 0.5, 0.1254], ["N", 0.5, 0.8333, 0.1254], ["N", 0.5, 0.3333, 0.1254], ["N", 0.6667, 0.6667, 0.1254], ["N", 0.8333, 1.0, 0.1254], ["N", 0.6667, 0.1667, 0.1254], ["N", 0.8333, 0.5, 0.1254], ["N", 0.0, 0.8333, 0.1254], ["N", 1.0, 0.3333, 0.1254], ["Ga", 0.1667, 0.6667, 0.1675], ["Ga", 0.3333, 1.0, 0.1675], ["Ga", 0.1667, 0.1667, 0.1675], ["Ga", 0.3333, 0.5, 0.1675], ["Ga", 0.5, 0.8333, 0.1675], ["Ga", 0.5, 0.3333, 0.1675], ["Ga", 0.6667, 0.6667, 0.1675], ["Ga", 0.8333, 1.0, 0.1675], ["Ga", 0.6667, 0.1667, 0.1675], ["Ga", 0.8333, 0.5, 0.1675], ["Ga", 0.0, 0.8333, 0.1675], ["Ga", 1.0, 0.3333, 0.1675], ["N", 0.0, 0.5, 0.1813], ["N", 0.1667, 0.8333, 0.1813], ["N", 0.0, 0.0, 0.1813], ["N", 0.1667, 0.3333, 0.1813], ["N", 0.3333, 0.6667, 0.1813], ["N", 0.3333, 0.1667, 0.1813], ["N", 0.5, 0.5, 0.1813], ["N", 0.6667, 0.8333, 0.1813], ["N", 0.5, 0.0, 0.1813], ["N", 0.6667, 0.3333, 0.1813], ["N", 0.8333, 0.6667, 0.1813], ["N", 0.8333, 0.1667, 0.1813], ["Ga", 0.0, 0.5, 0.2234], ["Ga", 0.1667, 0.8333, 0.2234], ["Ga", 0.0, 0.0, 0.2234], ["Ga", 0.1667, 0.3333, 0.2234], ["Ga", 0.3333, 0.6667, 0.2234], ["Ga", 0.3333, 0.1667, 0.2234], ["Ga", 0.5, 0.5, 0.2234], ["Ga", 0.6667, 0.8333, 0.2234], ["Ga", 0.5, 0.0, 0.2234], ["Ga", 0.6667, 0.3333, 0.2234], ["Ga", 0.8333, 0.6667, 0.2234], ["Ga", 0.8333, 0.1667, 0.2234], ["N", 0.1667, 0.6667, 0.2371], ["N", 0.3333, 1.0, 0.2371], ["N", 0.1667, 0.1667, 0.2371], ["N", 0.3333, 0.5, 0.2371], ["N", 0.5, 0.8333, 0.2371], ["N", 0.5, 0.3333, 0.2371], ["N", 0.6667, 0.6667, 0.2371], ["N", 0.8333, 1.0, 0.2371], ["N", 0.6667, 0.1667, 0.2371], ["N", 0.8333, 0.5, 0.2371], ["N", 0.0, 0.8333, 0.2371], ["N", 1.0, 0.3333, 0.2371], ["H", 0.3333, 1.0, 0.2591], ["H", 0.1667, 0.1667, 0.2591], ["H", 0.3333, 0.5, 0.2591], ["H", 0.5, 0.8333, 0.2591], ["H", 0.6667, 0.6667, 0.2591], ["H", 0.6667, 0.1667, 0.2591], ["H", 0.8333, 0.5, 0.2591], ["H", 0.0, 0.8333, 0.2591], ["H", 1.0, 0.3333, 0.2591], ["Nd", 0.046, 0.5274, 0.7827], ["O", 0.5665, 0.8986, 0.7212], ["O", 0.7479, 0.1041, 0.8232], ["Nd", 0.1465, 0.2228, 0.7842], ["Nd", 0.5011, 0.0763, 0.7229], ["O", 0.6443, 0.03, 0.8871], ["O", 0.8622, 0.9823, 0.9106], ["O", 0.6759, 0.8864, 0.9621], ["O", 0.4201, 0.1708, 0.7578], ["O", 0.1526, 0.069, 0.7508], ["Nd", 0.739, 0.0857, 0.9304], ["Be", 0.6872, 0.6889, 0.6514], ["O", 0.2306, 0.4828, 0.7869], ["O", 0.1642, 0.3071, 0.9601], ["Be", 0.2947, 0.3482, 0.7153], ["O", 0.3176, 0.0374, 0.8767], ["Be", 0.2365, 0.7736, 0.6997], ["O", 0.9719, 0.9693, 0.6403], ["Be", 0.3137, 0.9586, 0.6546], ["O", 0.4773, 0.971, 0.9593], ["O", 0.1451, 0.8233, 0.642], ["O", 0.587, 0.732, 0.824], ["O", 0.0059, 0.4971, 0.9596], ["Be", 0.8574, 0.2612, 0.8182], ["O", 0.3822, 0.4656, 0.69], ["Be", 0.988, 0.9042, 0.8296], ["O", 0.9123, 0.9957, 0.8386], ["Nd", 0.5575, 0.1389, 0.8575], ["O", 0.9159, 0.773, 0.8096], ["O", 0.4327, 0.4509, 0.8351], ["Be", 0.3982, 0.7159, 0.9006], ["O", 0.6405, 0.5111, 0.807], ["Be", 0.2581, 0.7844, 0.7515], ["O", 0.9039, 0.0638, 0.7806], ["Nd", 0.7148, 0.7364, 0.9373], ["Be", 0.0876, 0.6729, 0.6548], ["O", 0.0158, 0.8426, 0.8603], ["O", 0.7977, 0.1162, 0.6413], ["O", 0.929, 0.39, 0.7389], ["Be", 0.8433, 0.8696, 0.7008], ["O", 0.8458, 0.9982, 0.6857], ["O", 0.1566, 0.2977, 0.6449], ["O", 0.7892, 0.8356, 0.7318], ["Be", 0.5179, 0.3378, 0.9492], ["O", 0.1543, 0.1153, 0.9229], ["O", 0.6889, 0.152, 0.6895], ["Nd", 0.4934, 0.4583, 0.8872], ["O", 0.9967, 0.8449, 0.9176], ["O", 0.5114, 0.3001, 0.9157], ["O", 0.3174, 0.1126, 0.6455], ["Be", 0.7288, 0.1956, 0.658], ["O", 0.5288, 0.7014, 0.9012], ["Be", 0.8375, 0.9907, 0.6513], ["O", 0.5435, 0.4944, 0.9573], ["O", 0.3357, 0.6702, 0.9588], ["Nd", 0.336, 0.0357, 0.9285], ["O", 0.6857, 0.2973, 0.6434], ["Nd", 0.7115, 0.8713, 0.8675], ["Nd", 0.1985, 0.7776, 0.8693], ["Be", 0.2186, 0.2132, 0.9486], ["O", 0.4661, 0.6764, 0.7577], ["O", 0.8054, 0.5879, 0.7501], ["Nd", 0.3145, 0.0074, 0.7972], ["O", 0.3655, 0.8279, 0.9134], ["Nd", 0.8386, 0.1309, 0.7313], ["Nd", 0.5871, 0.9078, 0.7943], ["Be", 0.3451, 0.5253, 0.7641], ["O", 0.8278, 0.6829, 0.643], ["O", 0.8324, 0.3816, 0.8092], ["O", 0.6218, 0.3884, 0.8579], ["O", 0.4364, 0.9367, 0.8272], ["Be", 0.3949, 0.817, 0.946], ["O", 0.1234, 0.2794, 0.7086], ["Be", 0.4426, 0.7837, 0.7389], ["Nd", 0.508, 0.3266, 0.6689], ["Nd", 0.8267, 0.4696, 0.9281], ["O", 0.3303, 0.2144, 0.7076], ["O", 0.1643, 0.8625, 0.9609], ["O", 0.4472, 0.9597, 0.6401], ["Nd", 0.1346, 0.0984, 0.8717], ["O", 0.9009, 0.314, 0.9162], ["Nd", 0.9512, 0.8388, 0.7637], ["Be", 0.9942, 0.9866, 0.928], ["O", 0.2873, 0.7172, 0.7249], ["Be", 0.5583, 0.5827, 0.8194], ["O", 0.4896, 0.2276, 0.8149], ["O", 0.4017, 0.8884, 0.7637], ["Be", 0.5348, 0.378, 0.8286], ["O", 0.1022, 0.6563, 0.687], ["O", 0.6336, 0.4034, 0.709], ["O", 0.0332, 0.5264, 0.6419], ["Be", 0.8905, 0.0908, 0.816], ["O", 0.0055, 0.2732, 0.819], ["O", 0.6191, 0.6893, 0.682], ["Nd", 0.6526, 0.3439, 0.7751], ["O", 0.3248, 0.9222, 0.688], ["O", 0.374, 0.6432, 0.6485], ["Be", 0.0112, 0.8202, 0.9511], ["Be", 0.3011, 0.1632, 0.7393], ["O", 0.8713, 0.6699, 0.9607], ["O", 0.7024, 0.8386, 0.6388], ["Be", 0.9323, 0.7513, 0.8904], ["Nd", 0.1658, 0.4627, 0.6766], ["O", 0.7588, 0.675, 0.8869], ["Nd", 0.5613, 0.8841, 0.6723], ["O", 0.9573, 0.8387, 0.6888], ["O", 0.544, 0.5311, 0.6413], ["O", 0.264, 0.6065, 0.884], ["Nd", 0.139, 0.4544, 0.9276], ["O", 0.9665, 0.9446, 0.9618], ["O", 0.1458, 0.0486, 0.8172], ["O", 0.646, 0.3134, 0.9612], ["O", 0.2342, 0.3372, 0.8793], ["O", 0.3455, 0.4019, 0.7475], ["Be", 0.9507, 0.8226, 0.6556], ["Nd", 0.2239, 0.4741, 0.8424], ["Nd", 0.8758, 0.5231, 0.7104], ["Nd", 0.5982, 0.6013, 0.7288], ["O", 0.107, 0.6137, 0.8306], ["O", 0.351, 0.2135, 0.9623], ["O", 0.9698, 0.6204, 0.8887], ["Nd", 0.8485, 0.5839, 0.8409], ["Be", 0.4665, 0.5769, 0.6653], ["O", 0.6714, 0.141, 0.7588], ["Nd", 0.1213, 0.1033, 0.6797], ["O", 0.1234, 0.7568, 0.7644]]}, "structure_after_r2scan": {"lattice_angstrom": [[9.567, 5.524, 0.0], [-9.567, 5.524, 0.0], [0.0, 0.0, 46.511]], "sites_fractional": [["Ga", 0.0027, 0.4992, 0.6033], ["Ga", 0.164, 0.8287, 0.6023], ["Ga", 0.9967, 0.9957, 0.6012], ["Ga", 0.1623, 0.3245, 0.6054], ["Ga", 0.3392, 0.6631, 0.6077], ["Ga", 0.327, 0.1545, 0.6063], ["Ga", 0.5009, 0.4997, 0.6031], ["Ga", 0.6692, 0.8343, 0.6], ["Ga", 0.4922, 0.994, 0.6023], ["Ga", 0.668, 0.326, 0.605], ["Ga", 0.8307, 0.6655, 0.6037], ["Ga", 0.8258, 0.1607, 0.603], ["N", 0.1741, 0.6654, 0.5903], ["N", 0.3275, 0.996, 0.5886], ["N", 0.167, 0.1624, 0.5902], ["N", 0.3302, 0.4947, 0.5913], ["N", 0.4976, 0.8279, 0.5898], ["N", 0.4975, 0.3272, 0.5925], ["N", 0.6659, 0.664, 0.5883], ["N", 0.8346, 0.0016, 0.5876], ["N", 0.661, 0.1606, 0.5889], ["N", 0.832, 0.4977, 0.5909], ["N", 0.9972, 0.8285, 0.5889], ["N", 0.9967, 0.3283, 0.5907], ["Ga", 0.169, 0.6669, 0.5481], ["Ga", 0.3324, 0.0002, 0.5473], ["Ga", 0.1677, 0.1668, 0.548], ["Ga", 0.3325, 0.5, 0.5486], ["Ga", 0.4983, 0.8319, 0.5477], ["Ga", 0.4993, 0.3317, 0.5488], ["Ga", 0.6669, 0.6661, 0.5469], ["Ga", 0.8338, 0.001, 0.5465], ["Ga", 0.666, 0.166, 0.5474], ["Ga", 0.833, 0.4998, 0.5482], ["Ga", 0.9996, 0.8325, 0.5472], ["Ga", 0.9998, 0.3325, 0.5482], ["N", 0.0, 0.5, 0.5337], ["N", 0.1667, 0.8333, 0.5337], ["N", 0.0, 0.0, 0.5337], ["N", 0.1667, 0.3333, 0.5337], ["N", 0.3333, 0.6667, 0.5337], ["N", 0.3333, 0.1667, 0.5337], ["N", 0.5, 0.5, 0.5337], ["N", 0.6667, 0.8333, 0.5337], ["N", 0.5, 0.0, 0.5337], ["N", 0.6667, 0.3333, 0.5337], ["N", 0.8333, 0.6667, 0.5337], ["N", 0.8333, 0.1667, 0.5337], ["Ga", 0.0, 0.5, 0.4916], ["Ga", 0.1667, 0.8333, 0.4916], ["Ga", 0.0, 0.0, 0.4916], ["Ga", 0.1667, 0.3333, 0.4916], ["Ga", 0.3333, 0.6667, 0.4916], ["Ga", 0.3333, 0.1667, 0.4916], ["Ga", 0.5, 0.5, 0.4916], ["Ga", 0.6667, 0.8333, 0.4916], ["Ga", 0.5, 0.0, 0.4916], ["Ga", 0.6667, 0.3333, 0.4916], ["Ga", 0.8333, 0.6667, 0.4916], ["Ga", 0.8333, 0.1667, 0.4916], ["N", 0.1667, 0.6667, 0.4778], ["N", 0.3333, 1.0, 0.4778], ["N", 0.1667, 0.1667, 0.4778], ["N", 0.3333, 0.5, 0.4778], ["N", 0.5, 0.8333, 0.4778], ["N", 0.5, 0.3333, 0.4778], ["N", 0.6667, 0.6667, 0.4778], ["N", 0.8333, 1.0, 0.4778], ["N", 0.6667, 0.1667, 0.4778], ["N", 0.8333, 0.5, 0.4778], ["N", 0.0, 0.8333, 0.4778], ["N", 1.0, 0.3333, 0.4778], ["Ga", 0.1667, 0.6667, 0.4357], ["Ga", 0.3333, 1.0, 0.4357], ["Ga", 0.1667, 0.1667, 0.4357], ["Ga", 0.3333, 0.5, 0.4357], ["Ga", 0.5, 0.8333, 0.4357], ["Ga", 0.5, 0.3333, 0.4357], ["Ga", 0.6667, 0.6667, 0.4357], ["Ga", 0.8333, 1.0, 0.4357], ["Ga", 0.6667, 0.1667, 0.4357], ["Ga", 0.8333, 0.5, 0.4357], ["Ga", 0.0, 0.8333, 0.4357], ["Ga", 1.0, 0.3333, 0.4357], ["N", 0.0, 0.5, 0.422], ["N", 0.1667, 0.8333, 0.422], ["N", 0.0, 0.0, 0.422], ["N", 0.1667, 0.3333, 0.422], ["N", 0.3333, 0.6667, 0.422], ["N", 0.3333, 0.1667, 0.422], ["N", 0.5, 0.5, 0.422], ["N", 0.6667, 0.8333, 0.422], ["N", 0.5, 0.0, 0.422], ["N", 0.6667, 0.3333, 0.422], ["N", 0.8333, 0.6667, 0.422], ["N", 0.8333, 0.1667, 0.422], ["Ga", 0.0, 0.5, 0.3799], ["Ga", 0.1667, 0.8333, 0.3799], ["Ga", 0.0, 0.0, 0.3799], ["Ga", 0.1667, 0.3333, 0.3799], ["Ga", 0.3333, 0.6667, 0.3799], ["Ga", 0.3333, 0.1667, 0.3799], ["Ga", 0.5, 0.5, 0.3799], ["Ga", 0.6667, 0.8333, 0.3799], ["Ga", 0.5, 0.0, 0.3799], ["Ga", 0.6667, 0.3333, 0.3799], ["Ga", 0.8333, 0.6667, 0.3799], ["Ga", 0.8333, 0.1667, 0.3799], ["N", 0.1667, 0.6667, 0.3661], ["N", 0.3333, 1.0, 0.3661], ["N", 0.1667, 0.1667, 0.3661], ["N", 0.3333, 0.5, 0.3661], ["N", 0.5, 0.8333, 0.3661], ["N", 0.5, 0.3333, 0.3661], ["N", 0.6667, 0.6667, 0.3661], ["N", 0.8333, 1.0, 0.3661], ["N", 0.6667, 0.1667, 0.3661], ["N", 0.8333, 0.5, 0.3661], ["N", 0.0, 0.8333, 0.3661], ["N", 1.0, 0.3333, 0.3661], ["H", 0.3333, 1.0, 0.3442], ["H", 0.1667, 0.1667, 0.3442], ["H", 0.3333, 0.5, 0.3442], ["H", 0.5, 0.8333, 0.3442], ["H", 0.6667, 0.6667, 0.3442], ["H", 0.6667, 0.1667, 0.3442], ["H", 0.8333, 0.5, 0.3442], ["H", 0.0, 0.8333, 0.3442], ["H", 1.0, 0.3333, 0.3442], ["Ga", 0.0039, 0.5078, 0.9986], ["Ga", 0.168, 0.8385, 0.9992], ["Ga", 0.9968, 0.9948, 0.9999], ["Ga", 0.1699, 0.3333, 0.9991], ["Ga", 0.3331, 0.6677, 0.9974], ["Ga", 0.3363, 0.1734, 0.0014], ["Ga", 0.5062, 0.5031, 0.9955], ["Ga", 0.6657, 0.8436, 0.9994], ["Ga", 0.4956, 0.9963, 0.9981], ["Ga", 0.6656, 0.3348, 0.9994], ["Ga", 0.8373, 0.6675, 0.0], ["Ga", 0.8365, 0.1699, 0.0085], ["N", 0.1696, 0.6715, 0.0132], ["N", 0.3362, 0.0055, 0.0135], ["N", 0.1635, 0.1646, 0.0135], ["N", 0.3376, 0.5017, 0.0115], ["N", 0.4966, 0.8335, 0.0138], ["N", 0.5034, 0.34, 0.0142], ["N", 0.6689, 0.673, 0.0115], ["N", 0.8356, 0.0027, 0.015], ["N", 0.6649, 0.1651, 0.0128], ["N", 0.8339, 0.4988, 0.0135], ["N", 0.0006, 0.8329, 0.0149], ["N", 0.005, 0.339, 0.0133], ["Ga", 0.1678, 0.6681, 0.055], ["Ga", 0.3332, 0.0002, 0.0554], ["Ga", 0.1659, 0.166, 0.0555], ["Ga", 0.3355, 0.5014, 0.0543], ["Ga", 0.4988, 0.8329, 0.0553], ["Ga", 0.5005, 0.3353, 0.0556], ["Ga", 0.6664, 0.6668, 0.0544], ["Ga", 0.8336, 0.9979, 0.0569], ["Ga", 0.6634, 0.1661, 0.0561], ["Ga", 0.8337, 0.5002, 0.0554], ["Ga", 0.0004, 0.8328, 0.056], ["Ga", 0.0035, 0.3369, 0.0563], ["N", 0.0, 0.5, 0.0696], ["N", 0.1667, 0.8333, 0.0696], ["N", 0.0, 0.0, 0.0696], ["N", 0.1667, 0.3333, 0.0696], ["N", 0.3333, 0.6667, 0.0696], ["N", 0.3333, 0.1667, 0.0696], ["N", 0.5, 0.5, 0.0696], ["N", 0.6667, 0.8333, 0.0696], ["N", 0.5, 0.0, 0.0696], ["N", 0.6667, 0.3333, 0.0696], ["N", 0.8333, 0.6667, 0.0696], ["N", 0.8333, 0.1667, 0.0696], ["Ga", 0.0, 0.5, 0.1117], ["Ga", 0.1667, 0.8333, 0.1117], ["Ga", 0.0, 0.0, 0.1117], ["Ga", 0.1667, 0.3333, 0.1117], ["Ga", 0.3333, 0.6667, 0.1117], ["Ga", 0.3333, 0.1667, 0.1117], ["Ga", 0.5, 0.5, 0.1117], ["Ga", 0.6667, 0.8333, 0.1117], ["Ga", 0.5, 0.0, 0.1117], ["Ga", 0.6667, 0.3333, 0.1117], ["Ga", 0.8333, 0.6667, 0.1117], ["Ga", 0.8333, 0.1667, 0.1117], ["N", 0.1667, 0.6667, 0.1254], ["N", 0.3333, 1.0, 0.1254], ["N", 0.1667, 0.1667, 0.1254], ["N", 0.3333, 0.5, 0.1254], ["N", 0.5, 0.8333, 0.1254], ["N", 0.5, 0.3333, 0.1254], ["N", 0.6667, 0.6667, 0.1254], ["N", 0.8333, 1.0, 0.1254], ["N", 0.6667, 0.1667, 0.1254], ["N", 0.8333, 0.5, 0.1254], ["N", 0.0, 0.8333, 0.1254], ["N", 1.0, 0.3333, 0.1254], ["Ga", 0.1667, 0.6667, 0.1675], ["Ga", 0.3333, 1.0, 0.1675], ["Ga", 0.1667, 0.1667, 0.1675], ["Ga", 0.3333, 0.5, 0.1675], ["Ga", 0.5, 0.8333, 0.1675], ["Ga", 0.5, 0.3333, 0.1675], ["Ga", 0.6667, 0.6667, 0.1675], ["Ga", 0.8333, 1.0, 0.1675], ["Ga", 0.6667, 0.1667, 0.1675], ["Ga", 0.8333, 0.5, 0.1675], ["Ga", 0.0, 0.8333, 0.1675], ["Ga", 1.0, 0.3333, 0.1675], ["N", 0.0, 0.5, 0.1813], ["N", 0.1667, 0.8333, 0.1813], ["N", 0.0, 0.0, 0.1813], ["N", 0.1667, 0.3333, 0.1813], ["N", 0.3333, 0.6667, 0.1813], ["N", 0.3333, 0.1667, 0.1813], ["N", 0.5, 0.5, 0.1813], ["N", 0.6667, 0.8333, 0.1813], ["N", 0.5, 0.0, 0.1813], ["N", 0.6667, 0.3333, 0.1813], ["N", 0.8333, 0.6667, 0.1813], ["N", 0.8333, 0.1667, 0.1813], ["Ga", 0.0, 0.5, 0.2234], ["Ga", 0.1667, 0.8333, 0.2234], ["Ga", 0.0, 0.0, 0.2234], ["Ga", 0.1667, 0.3333, 0.2234], ["Ga", 0.3333, 0.6667, 0.2234], ["Ga", 0.3333, 0.1667, 0.2234], ["Ga", 0.5, 0.5, 0.2234], ["Ga", 0.6667, 0.8333, 0.2234], ["Ga", 0.5, 0.0, 0.2234], ["Ga", 0.6667, 0.3333, 0.2234], ["Ga", 0.8333, 0.6667, 0.2234], ["Ga", 0.8333, 0.1667, 0.2234], ["N", 0.1667, 0.6667, 0.2371], ["N", 0.3333, 1.0, 0.2371], ["N", 0.1667, 0.1667, 0.2371], ["N", 0.3333, 0.5, 0.2371], ["N", 0.5, 0.8333, 0.2371], ["N", 0.5, 0.3333, 0.2371], ["N", 0.6667, 0.6667, 0.2371], ["N", 0.8333, 1.0, 0.2371], ["N", 0.6667, 0.1667, 0.2371], ["N", 0.8333, 0.5, 0.2371], ["N", 0.0, 0.8333, 0.2371], ["N", 1.0, 0.3333, 0.2371], ["H", 0.3333, 1.0, 0.2591], ["H", 0.1667, 0.1667, 0.2591], ["H", 0.3333, 0.5, 0.2591], ["H", 0.5, 0.8333, 0.2591], ["H", 0.6667, 0.6667, 0.2591], ["H", 0.6667, 0.1667, 0.2591], ["H", 0.8333, 0.5, 0.2591], ["H", 0.0, 0.8333, 0.2591], ["H", 1.0, 0.3333, 0.2591], ["Nd", 0.0394, 0.5245, 0.7862], ["O", 0.5523, 0.8893, 0.7238], ["O", 0.7362, 0.0908, 0.8244], ["Nd", 0.1268, 0.223, 0.7846], ["Nd", 0.4756, 0.0635, 0.7264], ["O", 0.6338, 0.0422, 0.8865], ["O", 0.8545, 0.9877, 0.9105], ["O", 0.6725, 0.8917, 0.9615], ["O", 0.4489, 0.2119, 0.7573], ["O", 0.1773, 0.0784, 0.7571], ["Nd", 0.7311, 0.0879, 0.9291], ["Be", 0.6822, 0.698, 0.652], ["O", 0.2193, 0.4746, 0.7883], ["O", 0.167, 0.3156, 0.9593], ["Be", 0.2875, 0.3537, 0.7145], ["O", 0.3038, 0.0407, 0.8781], ["Be", 0.2299, 0.7701, 0.6997], ["O", 0.9663, 0.9804, 0.6409], ["Be", 0.3117, 0.9605, 0.6551], ["O", 0.4711, 0.977, 0.9585], ["O", 0.1473, 0.8241, 0.6425], ["O", 0.5817, 0.7512, 0.8248], ["O", 0.0106, 0.5072, 0.9596], ["Be", 0.844, 0.2528, 0.8209], ["O", 0.3791, 0.4786, 0.6918], ["Be", 0.9599, 0.8835, 0.834], ["O", 0.906, 0.9879, 0.8397], ["Nd", 0.5331, 0.1472, 0.86], ["O", 0.9277, 0.7777, 0.8104], ["O", 0.4362, 0.4728, 0.8387], ["Be", 0.3922, 0.7227, 0.9002], ["O", 0.6461, 0.5297, 0.8111], ["Be", 0.2278, 0.7771, 0.7506], ["O", 0.8956, 0.0562, 0.7808], ["Nd", 0.7201, 0.7496, 0.9348], ["Be", 0.0816, 0.6725, 0.6553], ["O", 0.0123, 0.8432, 0.8616], ["O", 0.7863, 0.1209, 0.6424], ["O", 0.8788, 0.3965, 0.7492], ["Be", 0.8458, 0.8855, 0.701], ["O", 0.8319, 0.0036, 0.6861], ["O", 0.1548, 0.3029, 0.6448], ["O", 0.7933, 0.8574, 0.7324], ["Be", 0.5151, 0.3409, 0.9479], ["O", 0.1483, 0.1144, 0.9231], ["O", 0.6535, 0.1377, 0.6904], ["Nd", 0.4919, 0.4698, 0.8885], ["O", 0.98, 0.8448, 0.9183], ["O", 0.4959, 0.2938, 0.9151], ["O", 0.3123, 0.1169, 0.6468], ["Be", 0.7082, 0.1929, 0.6594], ["O", 0.5265, 0.713, 0.9013], ["Be", 0.8286, 0.9983, 0.6518], ["O", 0.5403, 0.5, 0.9557], ["O", 0.3285, 0.6753, 0.958], ["Nd", 0.326, 0.04, 0.9282], ["O", 0.6703, 0.2971, 0.6444], ["Nd", 0.6987, 0.8858, 0.8668], ["Nd", 0.1957, 0.7831, 0.8684], ["Be", 0.2172, 0.2176, 0.9478], ["O", 0.4474, 0.6628, 0.7578], ["O", 0.7777, 0.6069, 0.7538], ["Nd", 0.321, 0.0565, 0.7967], ["O", 0.3558, 0.8344, 0.9125], ["Nd", 0.7924, 0.08, 0.7346], ["Nd", 0.5461, 0.9125, 0.797], ["Be", 0.3331, 0.5111, 0.7651], ["O", 0.8252, 0.6965, 0.6435], ["O", 0.8269, 0.3811, 0.8136], ["O", 0.6193, 0.3973, 0.8607], ["O", 0.4086, 0.9471, 0.8295], ["Be", 0.3869, 0.8229, 0.9451], ["O", 0.121, 0.2893, 0.7077], ["Be", 0.4268, 0.7618, 0.7374], ["Nd", 0.5098, 0.338, 0.671], ["Nd", 0.8347, 0.4782, 0.9295], ["O", 0.3281, 0.2228, 0.7078], ["O", 0.1576, 0.8662, 0.9607], ["O", 0.4465, 0.9654, 0.6403], ["Nd", 0.1282, 0.1041, 0.871], ["O", 0.8992, 0.3153, 0.9182], ["Nd", 0.948, 0.846, 0.765], ["Be", 0.9882, 0.9916, 0.928], ["O", 0.2771, 0.7142, 0.7258], ["Be", 0.5603, 0.602, 0.8219], ["O", 0.5027, 0.2493, 0.8163], ["O", 0.3525, 0.8934, 0.7663], ["Be", 0.5425, 0.3972, 0.8307], ["O", 0.0931, 0.6526, 0.6877], ["O", 0.6534, 0.4513, 0.7063], ["O", 0.0327, 0.5276, 0.6418], ["Be", 0.8783, 0.0812, 0.8169], ["O", 0.993, 0.2656, 0.8218], ["O", 0.6141, 0.702, 0.6823], ["Nd", 0.6678, 0.3635, 0.7764], ["O", 0.3235, 0.9177, 0.6884], ["O", 0.3697, 0.649, 0.6494], ["Be", 0.0036, 0.8241, 0.9512], ["Be", 0.3201, 0.2111, 0.7427], ["O", 0.8639, 0.6726, 0.9605], ["O", 0.6942, 0.8457, 0.6392], ["Be", 0.9245, 0.7523, 0.8906], ["Nd", 0.1641, 0.4684, 0.6755], ["O", 0.7517, 0.6821, 0.8862], ["Nd", 0.5555, 0.8917, 0.6729], ["O", 0.9629, 0.8603, 0.6894], ["O", 0.5389, 0.5342, 0.6427], ["O", 0.2585, 0.6108, 0.884], ["Nd", 0.1374, 0.456, 0.9265], ["O", 0.9599, 0.9476, 0.9619], ["O", 0.1734, 0.11, 0.8207], ["O", 0.646, 0.3229, 0.9603], ["O", 0.2284, 0.3433, 0.8826], ["O", 0.3288, 0.3818, 0.7489], ["Be", 0.9443, 0.8362, 0.6564], ["Nd", 0.2159, 0.4679, 0.8441], ["Nd", 0.8878, 0.5544, 0.7182], ["Nd", 0.5999, 0.6163, 0.7283], ["O", 0.0981, 0.6106, 0.8327], ["O", 0.3477, 0.2154, 0.9622], ["O", 0.9614, 0.623, 0.8899], ["Nd", 0.8455, 0.5794, 0.8429], ["Be", 0.4639, 0.5856, 0.6666], ["O", 0.6419, 0.1084, 0.763], ["Nd", 0.1234, 0.1196, 0.6782], ["O", 0.0726, 0.7149, 0.756]]}, "definitions": "The barrier for holes is the channel's valence edge less the insulator's, and that for electrons is the insulator's conduction edge less the channel's. By our own rule, the glass's valence edge passes over one filled level for every 20 anions, which in oxides usually puts it 0.2 to 0.7 eV under the highest, and with nitrogen can put it further. Its conduction edge passes over up to as many empty levels that are spread over fewer than ten atoms.", "run_times": ["r²SCAN and HSE06 on the channel's crystal in our DFT code (4 atoms): 11 s on 16 vCPUs (Intel Xeon).", "melt, quench and vibrations of the glass with PET-MAD, 6 runs (117 atoms): 1,978 to 2,668 s each on 4 vCPUs (AMD EPYC).", "r²SCAN relaxation of the glass in our DFT code, 6 runs (117 atoms): 189 to 383 s each on 16 vCPUs (AMD EPYC, Intel Xeon).", "levels of the glass in our DFT code, once with HSE06 and twice with dielectric-dependent PBE0, 6 runs (117 atoms): 188 to 441 s each on 16 vCPUs (AMD EPYC, Intel Xeon).", "melt and quench of the insulator on the channel with PET-MAD, 10 runs (294 atoms): 1,024 to 3,046 s each on 16 vCPUs (AMD EPYC).", "r²SCAN relaxation of the stack in our DFT code, 10 runs (384 atoms): 385 to 905 s each on 16 vCPUs (AMD EPYC, Intel Xeon)."]}